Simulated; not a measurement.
{"formula": "Cs2BaNpO5", "space_group": "Immm", "property": "magnetic ground state among collinear orders", "method": {"name": "r²SCAN", "program": "dft", "known_error": "On compounds of Ce, Yb and the actinides in our tests, it told rightly whether a magnet has a net moment or is an antiferromagnet in 29 of 41, and gave moments to 30 of 43 that have no magnetic order."}, "notes": ["The moments are spins alone, and a site's is that within a sphere whose radius is about 0.4 of its atom's shortest bond.", "A label such as O2 counts that element's sites, in the structure's order.", "The values with spin–orbit coupling rest on a further run, with no atom moved and the spins started along c. All the others leave it out. A small change in an actinide's spin doesn't show that the coupling matters little.", "A partly filled 5f shell has several states in r²SCAN, and a calculation can end in one that is up to 0.1 eV per atom above the lowest, with another gap and another ranking of the magnetic orders.", "The moments on neptunium are the spins alone, without the orbital moment, which opposes the spin and is usually as large or larger. The real moments on neptunium, and their order, may be quite different, or they may vanish.", "r²SCAN puts the filled 5f levels of neptunium too high and the empty ones too low, so the real gap may be much wider than r²SCAN's, as it was by 1.5 to 2 eV in our tests of three dioxides.", "With spin–orbit coupling a gap in r²SCAN is usually too narrow, so it needn't be nearer the real one than the gap without."], "caution": "Some of these results are doubtful; see the notes after them.", "structure": {"cell": {"a": 4.286, "b": 6.131, "c": 14.199}, "sites": [["Cs", "4i", 0, 0, 0.2803], ["Ba", "2b", 0, 0.5, 0.5], ["Np", "2d", 0.5, 0, 0.5], ["O", "2c", 0.5, 0.5, 0], ["O", "8l", 0, 0.2608, 0.0983]], "relaxed_in": "r²SCAN", "starting_structure": "a calculated one from the Alexandria database"}, "values": {"magnetic_order": "antiferromagnetic", "kind_of_order_is_decided_in_this_method": true, "net_moment_μB_per_formula_unit": 0.0, "site_moments_μB": {"Np": [1.0, -1.0], "O2": [0.05, -0.05]}, "with_spin_orbit": {"sizes_of_spin_moments_μB": {"Np": 0.93}}, "without_it_on_the_same_k_points": {"sizes_of_spin_moments_μB": {"Np": 1.0}}, "list_of_orders": [{"order": "the ground state's order (spins opposed in all of the Np–Np pairs at 4.29 Å, all at 6.13 Å and half at 8.02 Å)", "energy_meV_per_magnetic_atom": -5.6}, {"order": "spins opposed in all of the Np–Np pairs at 4.29 Å, none at 6.13 Å and half at 8.02 Å", "energy_meV_per_magnetic_atom": -5.5}, {"order": "spins opposed in none of the Np–Np pairs at 4.29 Å, all at 6.13 Å and half at 8.02 Å", "energy_meV_per_magnetic_atom": -0.1}, {"order": "spins opposed in none of the Np–Np pairs at 4.29 Å, none at 6.13 Å and all at 8.02 Å", "energy_meV_per_magnetic_atom": -0.1}, {"order": "parallel spins", "energy_meV_per_magnetic_atom": 0}]}, "ground_state": {"method": "r²SCAN", "program": "dft", "energy_above_hull_meV_per_atom": 29}, "notes_on_the_results": {"notes": ["By their coarse meshes of k-points, the list's energies can be several meV off.", "Spins are opposed in all of the Np–Np pairs at 4.29 Å and in all at 6.13 Å. The spins form alternating (110) layers, 3.5 Å apart. The pairs that O bridges at over 140° are Np–O–Np at 4.29 Å (180°), all opposed.", "This is the lowest state found from six collinear starts. The list's distances and energies, per Np, are from rougher runs with fewer k-points, on the structure relaxed from parallel spins. With the full k-points, and relaxed only where that promised a gain, this state lies 5.6 meV per Np below parallel spins. Relaxing this order promised next to no gain, so its structure is the one to which the parallel start relaxed. The list leaves out the state without moments, which lies at +641."]}}